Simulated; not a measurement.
{"formula": "ZnS", "space_group": "F-43m", "property": "the optical frequencies, with the atoms that move in each", "method": {"name": "lattice dynamics at Γ, starting from the crystal as relaxed in MS2", "program": "VASP 6.6.1", "run_in": "MS2", "as_run": ["VASP calculated the vibrations at Γ from displacements in MS2, for the relaxed crystal."], "in_general": "The harmonic frequencies at the zone centre of the primitive cell are calculated in the ground state's own method and magnetic order, for a metal or an insulator. They leave out the longitudinal shift, anharmonicity and the rest of the zone, so they can't show that a crystal is stable. Against 15 or more crystals' measurements, r²SCAN's and HSE06's highest frequency was typically 2 or 3% off, more if soft. Our DFT code gives the force constants, or VASP the forces on displaced atoms, from which our own scripts take them. The scripts impose the crystal's symmetry and the acoustic sum rule, and find the modes."}, "notes": ["VASP calculated the vibrations at Γ from displacements in MS2, for the relaxed crystal."], "values": {"lowest_optical_vibration_at_Γ_in_cm⁻¹": 276, "highest_vibration_at_Γ_without_the_longitudinal_shift_in_cm⁻¹": 276}, "structure": {"cell": {"a": 5.381}, "sites": [["Zn", "4a", 0, 0, 0], ["S", "4c", 0.25, 0.25, 0.25]], "relaxed_in": "MS2", "starting_structure": "a measured one from the Crystallography Open Database"}, "notes_on_the_results": {"notes": ["Optical vibrations at Γ in cm⁻¹: 276 (×3). Its kinetic energy is 67% S and 33% Zn. In a polar crystal these are the transverse frequencies.", "Each element's frequency in cm⁻¹, if one of its atoms moved in every primitive cell, all in step, with the other atoms held, as a root mean square over sites and directions: Zn 158 and S 226. That leaves out the forces between an atom and its own copies, the nearest 3.8 Å away, so an atom that moved alone could be far faster. The root mean square of all the frequencies at Γ, with the three acoustic ones as zero, is 195 cm⁻¹."]}, "run_times": {"this_calculation": ["VASP, MS2 forces in one displaced cell for Γ phonons, 4 runs (2 atoms, 7×7×7 k-mesh): 22 to 38 s each on 16 vCPUs, summing to 2.0 min."]}}